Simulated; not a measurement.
{"formula": "RbCaInBr6", "space_group": "P-31c", "property": "band gap", "method": {"name": "HSE06, without phonons or spin–orbit coupling, but for the values that name the coupling", "program": "dft"}, "notes": ["The change that spin–orbit coupling makes to the gap is from HSE06 made self-consistent with it."], "values": {"band_gap_eV": 4.12, "gap_type": "indirect, but nearly direct", "valence_top_at": "M", "conduction_bottom_at": "Γ", "least_direct_gap_eV": 4.14, "least_direct_gap_at": "Γ", "band_gap_with_spin_orbit_eV": 3.99, "gap_type_with_spin_orbit": "direct", "valence_top_with_spin_orbit_at": "Γ", "least_direct_gap_with_spin_orbit_eV": 3.99}, "structure": {"cell": {"a": 7.253, "c": 14.361}, "sites": [["Rb", "2b", 0, 0, 0], ["Ca", "2c", "1/3", "2/3", 0.25], ["In", "2d", "2/3", "1/3", 0.25], ["Br", "12i", 0.0199, 0.3822, 0.6393]], "relaxed_in": "r²SCAN+rVV10", "starting_structure": "a calculated one from the Alexandria database"}, "ground_state": {"method": "r²SCAN+rVV10", "program": "dft", "energy_above_hull_meV_per_atom": 28, "band_gap_eV": 3.42, "magnetic_order": "none"}, "notes_on_the_results": {"on_the_method": {"known_error": "In our tests on ten ionic halides to which it gave 4 to 6 eV, HSE06 was 1.1 to 2.6 eV narrower than the measured band gap."}}, "run_times": {"this_property": ["HSE06 single point with band energies (18 atoms, 12 k-points, bands at 2 k-points): 34 s on 16 vCPUs (Intel Xeon).", "r²SCAN+SOC single point with band energies (18 atoms, 12 k-points, with a search for the band edges over many further k-points): 16 s on 16 vCPUs (AMD EPYC).", "HSE06+SOC single point (18 atoms, 12 k-points): 80 s on 16 vCPUs (AMD EPYC).", "r²SCAN single point, 2 runs (18 atoms): 12 s (32 k-points) and 26 s (75 k-points) on 4 vCPUs.", "r²SCAN single point with band energies (18 atoms, 32 k-points, bands at 29 k-points): 11 s on 16 vCPUs (Intel Xeon).", "r²SCAN single point with band energies (18 atoms, 32 k-points, bands at 9 k-points): 27 s on 4 vCPUs (Intel Xeon).", "Together these used 42 vCPU-minutes."]}}